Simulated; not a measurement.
{"formula": "FeRh4Ge2", "space_group": "R-3m", "property": "electric field gradients and quadrupole couplings", "method": {"name": "r²SCAN", "program": "dft", "known_error": "In our tests on 74 crystals, none a known magnet or with a U, 83 quadrupole couplings lay typically 10% from the measured ones, but small ones can be far off, and in four salts with nearly degenerate d orbitals Fe's Mössbauer splittings were mostly 1.6 to 3 times too large."}, "notes": ["The gradients are for atoms at rest. Vzz is the tensor's principal value of largest size. A coupling is the size of eQVzz/h, for the isotope's tabulated quadrupole moment Q (Stone, IAEA, INDC(NDS)-0833, 2021). A site's number counts its element's sites in the structure's order.", "The gradients are those of the magnetic state, whose order, uneven filling of the orbitals or slight distortion can give a site a gradient or an asymmetry that the structure's symmetry forbids. Where it makes a site's atoms differ, the largest is given. An NQR line leaves out the hyperfine field of that order, which would split it.", "The remaining notes are on the crystal's structure and ground state.", "r²SCAN can give a metal moments that are too large, or that the real one lacks, and can choose the wrong order."], "caution": "Some of these results are doubtful; see the notes after them.", "structure": {"cell": {"a": 4.143, "c": 20.378}, "sites": [["Fe", "3a", 0, 0, 0], ["Rh", "6c", 0, 0, 0.1241], ["Rh", "6c", 0, 0, 0.3739], ["Ge", "6c", 0, 0, 0.2451]], "relaxed_in": "r²SCAN", "starting_structure": "a calculated one from the Alexandria database"}, "values": {"sites": {"Fe": {"Vzz_1e21_V_per_m2": 0.03}, "Rh1": {"Vzz_1e21_V_per_m2": -0.53, "asymmetry": 0.0}, "Rh2": {"Vzz_1e21_V_per_m2": -0.26, "asymmetry": 0.0}, "Ge": {"Vzz_1e21_V_per_m2": 0.96, "asymmetry": 0.0, "Vzz_axis": "along c (towards a neighbouring Rh)", "isotope": "73Ge", "quadrupole_coupling_size_MHz": 4.54, "highest_NQR_line_MHz": 0.757}}}, "ground_state": {"method": "r²SCAN", "program": "dft", "energy_above_hull_meV_per_atom": 0, "magnetic_order": "ferromagnetic"}, "notes_on_the_results": {"notes": ["By Löwdin's projections, Ge's p orbital along the axis of Vzz holds 0.96 electrons, and the two across it 0.97 each on average. These counts move charge from anions to cations, so they compare only between sites with like neighbours, and to about 0.03 electron. In our tests an imbalance of under 0.2 electron followed the gradient poorly.", "At Fe, Rh1 and Rh2, a coarser mesh of k-points may change the gradient by up to a quarter, or by 0.04 × 10²¹ V/m² where it is small.", "At Fe the asymmetry comes out as 0.00. Only Vzz is given as a value, and it shows only that the gradient is near zero, since in a metal so small a one may be mostly the k-mesh's noise."]}, "run_times": {"this_property": ["r²SCAN single point with electric field gradients, 2 runs (7 atoms, spin-polarised): 34 s (2,048 k-points) and 60 s (4,000 k-points) on 16 vCPUs (AMD EPYC).", "r²SCAN single point (7 atoms, 1,600 k-points, spin-polarised): 26 s on 16 vCPUs (AMD EPYC).", "Together these used 32 vCPU-minutes."]}}